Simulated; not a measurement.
{"formula": "MnPdSi", "space_group": "P-62m", "property": "surface energy and work function", "of": {"face": "(2 0 -2 1)", "termination": "half a plane of Pd, with MnSi at 0.72 Å beneath it as cut", "pattern": "2 of 2 that end so"}, "method": {"name": "r²SCAN on a slab", "program": "dft", "known_error": "In our r²SCAN tests on four faces of Fe and Ni, work functions were 0.25 to 1.0 eV too low, and Fe's mean surface energy matched measurement; other magnets' are untested."}, "notes": ["The slab was started in the crystal's magnetic order, and no other was tried at the face.", "The surface stress is rough: in our test on one face of a metal, it went from 0.8 to 1.9 N/m with the mesh and the thickness.", "The moments are sizes, for each element's outermost atoms, however deep those lie. Each is within a sphere whose radius is about 0.4 of its atom's shortest bond, so a change in that bond at the face changes the value by that alone.", "The cut leaves half of one plane on each side, and a face that ends in a whole plane can have very different values.", "The cut breaks 18.8 Mn–Pd (2.78 to 2.93 Å), 13.7 Mn–Si (2.63 to 2.65 Å), 10.3 Pd–Si (2.40 to 2.46 Å) and 3.4 Pd–Pd (2.88 Å) bonds per nm², for the two new faces together.", "The slab is bare and stoichiometric. A learned potential (PET-OMat) chose its cut and starting positions, from which r²SCAN relaxed it. A reconstruction may have been missed, and no other thickness was tried.", "The remaining notes are on the crystal's structure and ground state.", "r²SCAN can give a metal moments that are too large, or that the real one lacks, and can choose the wrong order.", "r²SCAN's large moments on Mn made several metals' volumes over 5% too large in our tests."], "caution": "The crystal's structure or ground state is in some doubt; see the notes after the results.", "structure": {"cell": {"a": 6.395, "c": 3.632}, "sites": [["Mn", "3f", 0.4115, 0, 0], ["Pd", "3g", 0.7419, 0, 0.5], ["Si", "1a", 0, 0, 0], ["Si", "2d", "1/3", "2/3", 0.5]], "relaxed_in": "r²SCAN", "starting_structure": "a calculated one from the Alexandria database", "slab": {"atoms": 108, "thickness_A": 13.2, "surface_cell": {"a": 6.39, "b": 18.27, "gamma": 90.0}}}, "values": {"surface_energy_J_per_m2": 1.46, "work_function_eV": 4.57, "tensile_surface_stress_averaged_over_directions_N_per_m": 1.5, "outer_atoms_move_out_from_slab_middle_A": {"Pd": -0.24}, "moment_within_spheres_of_topmost_atoms_μB": {"Mn": 3.93}, "their_moment_within_spheres_in_the_crystal_μB": {"Mn": 3.71}}, "ground_state": {"method": "r²SCAN", "program": "dft", "energy_above_hull_meV_per_atom": 1, "magnetic_order": "antiferromagnetic"}, "notes_on_the_results": {"notes": ["Another cut of this face gives 1.51 J/m², as the mean of its two sides.", "Another cut of this face gives 1.51 J/m².", "The remaining notes are on the crystal's structure and ground state.", "In its magnetic order, a distortion shifts atoms by up to 0.01 Å, which is averaged out in the structure that is given."]}, "run_times": {"this_property": ["The learned potential PET-OMat, first guess at the structure, which DFT may not use (36 atoms): 14 s on 4 vCPUs (Intel Xeon).", "The learned potential PET-OMat, screening and relaxations of candidate slabs, 4 runs: from 67 s (at most 96 atoms, 1 face) to 3.0 min (at most 113 atoms, 1 face) on 16 vCPUs, summing to 7.1 min.", "r²SCAN relaxation in a fixed cell, 5 runs (spin-polarised, cell with vacuum): from 1.7 min (36 atoms, 36 k-points, 6 steps) to 20 min (108 atoms, 12 k-points, 5 steps) on 16 vCPUs, summing to 45 min.", "r²SCAN single point, 8 runs (spin-polarised): from 36 s (36 atoms, 81 k-points, cell with vacuum) to 15 min (108 atoms, 27 k-points, cell with vacuum) on 16 vCPUs, summing to 55 min.", "Together these used 29 vCPU-hours.", "These runs were for 5 cuts of its faces together."]}}